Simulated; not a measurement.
{"series": "Capture at the levels of Ge_Al–H_i in α-Al₂O₃", "what_changes": "the charge", "about": "These values are gathered from the members' own records, and the series may have further members that aren't given here. A pair of members is compared in the methods that have both. The methods disagree on it if two put it in opposite orders, each by more than any stated margin, and it's otherwise too close to tell if one is within that margin. Signs are counted likewise. A percentage is null where the mean size is within the margin. Agreement between methods doesn't show that they're right.", "quantities": [{"quantity": "the level above the valence band, in eV", "methods_and_checks": ["DFT, in supercells of 120 to 224 sites, with the screened hybrid HSE06, r²SCAN with 1/ε∞ of exact exchange (DD-r²SCAN), the middle-range hybrid HISS and plain r²SCAN. Each has its own band edges and its own curves, along the line between the two charges' minima. A small v is a vacancy. HSE06's levels passed their lab check, missing 55 measured ones, mostly in Si, Ge and GaN, by 0.13 eV on average (10% of the gap), while HISS's and r²SCAN's failed it. HSE06's differences within a host missed by 0.14 eV, nearly their own mean size, its only three in oxides were about 0.4 eV too shallow, and no gate oxide or silicon nitride was checked."], "members": [{"member": "(0/-1)", "HSE06": 5.8, "DD-r²SCAN": 6.84, "HISS": 6.46, "r²SCAN": 4.94}, {"member": "(-1/-2)", "HSE06": 6.01, "DD-r²SCAN": 7.18, "HISS": 6.68, "r²SCAN": 5.28}], "agreement": {"margin": 0.03, "all methods": {"on_each_member's_sign": {"disagree": 0}, "on_each_pair's_order": {"disagree": 0}}, "DD-r²SCAN against HSE06": {"on_each_member's_sign": {"disagree": 0}, "on_each_pair's_order": {"disagree": 0}, "mean_difference": 1.1, "mean_absolute_difference_as_percent_of_the_mean_size": 18.7, "mean_absolute_difference_in_changes_between_members_as_percent_of_their_mean_size": 61.9}, "HISS against HSE06": {"on_each_member's_sign": {"disagree": 0}, "on_each_pair's_order": {"disagree": 0}, "mean_difference": 0.665, "mean_absolute_difference_as_percent_of_the_mean_size": 11.3, "mean_absolute_difference_in_changes_between_members_as_percent_of_their_mean_size": 4.8}, "r²SCAN against HSE06": {"on_each_member's_sign": {"disagree": 0}, "on_each_pair's_order": {"disagree": 0}, "mean_difference": -0.795, "mean_absolute_difference_as_percent_of_the_mean_size": 13.5, "mean_absolute_difference_in_changes_between_members_as_percent_of_their_mean_size": 61.9}}}, {"quantity": "the mean of the two charges' relaxation energies, in eV", "methods_and_checks": ["DFT, in supercells of 120 to 224 sites, with the screened hybrid HSE06, r²SCAN with 1/ε∞ of exact exchange (DD-r²SCAN), the middle-range hybrid HISS and plain r²SCAN. Each has its own band edges and its own curves, along the line between the two charges' minima. A small v is a vacancy. These missed their lab check: 20 in HSE06, mostly in GaN, were too large by 0.17 eV on average (53% of their mean), as an offset and not a factor, though changes within a host were good to 28%."], "members": [{"member": "(0/-1)", "HSE06": 2.04, "DD-r²SCAN": 2.38, "HISS": 2.35, "r²SCAN": 1.93}, {"member": "(-1/-2)", "HSE06": 1.43, "DD-r²SCAN": 1.54, "HISS": 1.55, "r²SCAN": 1.38}], "agreement": {"margin": 0.03, "all methods": {"on_each_member's_sign": {"disagree": 0}, "on_each_pair's_order": {"disagree": 0}}, "DD-r²SCAN against HSE06": {"on_each_member's_sign": {"disagree": 0}, "on_each_pair's_order": {"disagree": 0}, "mean_difference": 0.225, "mean_absolute_difference_as_percent_of_the_mean_size": 13.0, "mean_absolute_difference_in_changes_between_members_as_percent_of_their_mean_size": 37.7}, "HISS against HSE06": {"on_each_member's_sign": {"disagree": 0}, "on_each_pair's_order": {"disagree": 0}, "mean_difference": 0.215, "mean_absolute_difference_as_percent_of_the_mean_size": 12.4, "mean_absolute_difference_in_changes_between_members_as_percent_of_their_mean_size": 31.1}, "r²SCAN against HSE06": {"on_each_member's_sign": {"disagree": 0}, "on_each_pair's_order": {"disagree": 0}, "mean_difference": -0.08, "mean_absolute_difference_as_percent_of_the_mean_size": 4.6, "mean_absolute_difference_in_changes_between_members_as_percent_of_their_mean_size": 9.8}}}, {"quantity": "the classical barrier to capturing an electron, in eV, where the level is in the gap and the curves give one under 2.5", "methods_and_checks": ["DFT, in supercells of 120 to 224 sites, with the screened hybrid HSE06, r²SCAN with 1/ε∞ of exact exchange (DD-r²SCAN), the middle-range hybrid HISS and plain r²SCAN. Each has its own band edges and its own curves, along the line between the two charges' minima. A small v is a vacancy. These missed their lab check: half of 16 in HSE06 were 0.12 to 2.3 eV where the measured activation energy is under 0.09, so a high one doesn't show that the real capture is slow."], "members": [{"member": "(0/-1)", "note": "DD-r²SCAN's and HISS's rest on an extended curve.", "HSE06": 0.0, "DD-r²SCAN": 0.03, "HISS": 0.01, "r²SCAN": 0.0}, {"member": "(-1/-2)", "HSE06": 0.07, "r²SCAN": 0.04}]}]}